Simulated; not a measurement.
{"formula": "BiIrCl6", "space_group": "C2", "property": "refractive index and optical absorption", "method": {"name": "r²SCAN+rVV10 by independent particles, moved to HSE06's gap, without excitons, local fields, phonons or spin–orbit coupling", "program": "dft", "known_error": "In our tests on 54 crystals with direct gaps over 1.2 eV, it missed the refractive index measured below the gap by 3% on average, while Abbe numbers were about a quarter too high, and absorption near the edge was often only half the measured."}, "notes": ["Local fields would lower the index and the absorption most for light polarised perpendicular to its layers. In our tests on four layered semiconductors, that index less the one within the layers was 0.2 to 0.6 too high, so a large birefringence may be half the real one, and a small one many times too small or of the wrong sign. If p, d or f levels of Bi and Ir form a band edge, spin–orbit coupling mixes them, which can brighten a weak or forbidden transition, though not one that parity forbids, and can shrink the spread between polarisations.", "If this gap lies between the filled and the empty d levels of Ir, excitations within that shell can absorb light far below it.", "The onsets share the error of HSE06's gap. We have no test on such crystals, and in our tests on nine compounds of Pd, Pt or Ir without moments, none an oxide, fluoride or chloride, HSE06 missed the measured gap by 0.3 eV on average, either way.", "Coordinates of k are in the reciprocal axes of the conventional cell.", "The remaining notes are on the crystal's structure and ground state.", "Without spin–orbit coupling, the gap in r²SCAN+rVV10 of a compound of Pb, Bi or Po can be far wider than the real one, as it is in PbTe and Bi₂Te₃.", "With spin–orbit coupling a gap in r²SCAN+rVV10 is usually too narrow, so it needn't be nearer the real one than the gap without."], "caution": "Some of these results are doubtful; see the notes after them.", "structure": {"cell": {"a": 6.519, "b": 11.321, "c": 6.152, "beta": 110.72}, "sites": [["Bi", "2a", 0, 0, 0], ["Ir", "2a", 0, 0.3318, 0], ["Cl", "4c", 0.2179, 0.3291, 0.7655], ["Cl", "4c", 0.2236, 0.4785, 0.2448], ["Cl", "4c", 0.2278, 0.1879, 0.2484]], "relaxed_in": "r²SCAN+rVV10", "starting_structure": "a calculated one from the Open Quantum Materials Database"}, "values": {"refractive_index_at_long_wavelengths": 2.08, "electronic_permittivity": 4.33, "refractive_index_at_589_nm": 2.16, "refractive_index_at_589_nm_by_polarisation": {"perpendicular to the ab plane": 2.08, "along b": 2.19, "along a": 2.2}, "birefringence_at_long_wavelengths": 0.098, "birefringence_at_589_nm": 0.112, "abbe_number": 18, "onset_of_direct_absorption_at_1_per_μm_eV": 3.2, "onset_above_band_gap_eV": 0.26, "onset_of_direct_absorption_at_10_per_μm_eV": 4.6, "direct_absorption_at_589_nm_per_μm": 0, "efficiency_of_an_ideal_solar_cell_0.5_μm_thick_by_direct_absorption_percent": 2.7}, "ground_state": {"method": "r²SCAN+rVV10", "program": "dft", "energy_above_hull_meV_per_atom": 40, "magnetic_order": "none"}, "notes_on_the_results": {"notes": ["Every transition is moved up by 1.02 eV, which makes the least direct gap 3.09 eV, as in HSE06. The band gap in HSE06 is 2.94 eV, and without phonons nothing is absorbed between the two.", "The transition across r²SCAN+rVV10's least direct gap, at a point near k = (0, 0.67, 0.5), is weak: its Kane energy 2|p|²/m is 0.03 eV, as a mean over polarisations. No transition at that point up to 3.0 eV higher has a mean Kane energy of 1 eV.", "Some polarisation reaches 1 per μm at 3.12 eV, and at 3.21 eV all of them do, a spread of 0.09 eV. The first polarisation lies at 7° from c and the last at 36° from a, 82° apart.", "Up to 10 eV, the mean ε₂, smoothed by 0.1 eV, has peaks of 0.76 at 3.8 eV, 3.4 at 5.0 eV, 8.5 at 6.6 eV and 7.7 at 7.3 eV.", "Sunlight (AM1.5G) offers 2.2 mA/cm² above the band gap of 2.94 eV, of which a film 500 nm thick on a mirror, with no reflection at its front, absorbs 1.1 by direct transitions. With only the radiative loss of a perfect absorber with that gap, a film's efficiency would be 2.7%.", "Spin–orbit coupling, which is left out, narrows the least direct gap by 0.65 eV, and may move the onsets by as much. The Abbe number would be lower, with the edge so near to blue light. A solar cell's efficiency could be far from this one."]}, "run_times": {"this_property": ["HSE06 single point with band energies (8 atoms, 40 k-points, bands at 5 k-points): 17 s on 16 vCPUs (Intel Xeon).", "r²SCAN+rVV10 single point with independent-particle optics (8 atoms, 100 k-points, 81 bands, k·p interpolation between the k-points): 86 s on 4 vCPUs (Intel Xeon).", "r²SCAN+rVV10 single point with independent-particle optics (8 atoms, 100 k-points, 1 k-point for the optics, 20 empty bands): 50 s on 4 vCPUs (Intel Xeon).", "Together these used 14 vCPU-minutes."]}}